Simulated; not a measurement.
{"formula": "Sr2PtN2", "space_group": "I4/mmm", "property": "electronic permittivity and Born charges", "method": {"name": "HSE06 perturbation theory, with the ions held, on the structure from r²SCAN, in its magnetic order and averaged over that order's domains", "program": "dft", "known_error": "In our tests of HSE06 on 15 magnetic insulators, beside four in which it gave no value or didn't finish, the electronic permittivity was typically 6% from the measured one, and no crystal's mean error was much over 10%, except in two compounds of Eu, whose values were 20 and 51% too high, but no tested crystal had a moment on a 4d or 5d metal."}, "notes": ["The indices and the reflectance, at normal incidence, hold well below the gap and above the vibrations, and the polarisability is by Clausius and Mossotti's relation. A single permittivity is a mean over directions, and the single index and the reflectance follow from the mean electronic permittivity. The principal indices are listed lowest first, and the birefringence is their spread.", "Tensors have x along a and y in the plane of a and b, and a Born tensor is that of the atom at its site's listed position, with a row for each direction of the field.", "The structure's stability wasn't tested in HSE06.", "The remaining notes are on the crystal's structure and ground state.", "The ground state's two gaps alone don't show whether spin–orbit coupling has inverted the bands.", "The magnetic orders were compared without spin–orbit coupling, which is strong on Pt, and can change which is lowest.", "r²SCAN can choose the wrong magnetic order, or give one to a crystal that really has none."], "caution": "Some of these results are doubtful; see the notes after them.", "values": {"electronic_permittivity": 7.2, "refractive_index": 2.68, "principal_refractive_indices": [2.391, 2.391, 3.189], "birefringence": 0.798, "reflectance_below_the_gap": 0.209, "electronic_polarisability_Å3_per_formula_unit": 15.3, "electronic_permittivity_tensor": [[5.72, 0, 0], [0, 5.72, 0], [0, 0, 10.2]], "born_charges_e": [{"site": "Sr", "mean": 2.75, "tensor": [[2.6, 0, 0], [0, 2.6, 0], [0, 0, 3.06]]}, {"site": "Pt", "mean": -0.31, "tensor": [[-1.98, 0, 0], [0, -1.98, 0], [0, 0, 3.02]]}, {"site": "N", "mean": -2.6, "tensor": [[-1.61, 0, 0], [0, -1.61, 0], [0, 0, -4.57]]}]}, "structure": {"cell": {"a": 3.859, "c": 12.813}, "sites": [["Sr", "4e", 0, 0, 0.3516], ["Pt", "2a", 0, 0, 0], ["N", "4e", 0, 0, 0.1493]], "relaxed_in": "r²SCAN", "starting_structure": "a calculated one from the Materials Project"}, "ground_state": {"method": "r²SCAN", "program": "dft", "energy_above_hull_meV_per_atom": 5, "magnetic_order": "antiferromagnetic"}, "notes_on_the_results": {"notes": ["Where the gap without exact exchange is narrow or closed, as it is here, HSE06's electronic permittivity can be far off.", "Spin–orbit coupling may invert the bands, and these values, which leave it out, could then be far off.", "The remaining notes are on the crystal's structure and ground state.", "Without a U, the gap in r²SCAN of a compound with moments on an open d shell can be several times too narrow."]}, "run_times": {"this_property": ["HSE06 single point (10 atoms, 48 k-points, spin-polarised): 19 s on 16 vCPUs (AMD EPYC).", "HSE06 DFPT permittivity and Born charges with their ground state (10 atoms, 48 k-points, further k-points of its own for the field's response, spin-polarised): 6.6 min on 32 vCPUs (AMD EPYC).", "Together these used 3.6 vCPU-hours."]}}